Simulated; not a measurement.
{"formula": "CsMoO2(NO3)3", "space_group": "C2", "property": "surface energy and band edges", "of": {"face": "(0 1 0)", "terminations": ["2 O, with 2 O at 0.24 Å and 2 O at 0.36 Å beneath it as cut", "2 O, with 4 O at 0.70 Å beneath it as cut"]}, "method": {"name": "r²SCAN on a slab", "program": "dft"}, "notes": ["The cut breaks 10.1 Cs–O (3.29 to 3.48 Å) bonds per nm², for the two new faces together.", "The slab's two sides differ, so its energy and stress are their means, and any pair of numbers is in the order of the terminations.", "The slab is bare and stoichiometric. A learned potential (PET-OMat) chose its cut.", "The remaining notes are on the crystal's structure and ground state.", "In a wide-gap oxide of Ti, V, Nb, Ta, Mo or W, the gap in r²SCAN is typically 0 to 15% below the measured edge of absorption, by our tests."], "caution": "Some of these results are doubtful; see the notes after them.", "values": {"mean_surface_energy_J_per_m2": null, "ionisation_energy_eV": null, "electron_affinity_eV": null}, "structure": {"cell": {"a": 13.052, "b": 8.397, "c": 10.012, "beta": 114.56}, "sites": [["Cs", "2a", 0, 0, 0], ["Cs", "2b", 0, 0.3918, 0.5], ["Mo", "4c", 0.1951, 0.8877, 0.7113], ["N", "4c", 0.1243, 0.5866, 0.2161], ["N", "4c", 0.1535, 0.0261, 0.4169], ["N", "4c", 0.1765, 0.3521, 0.958], ["O", "4c", 0.0386, 0.6616, 0.1844], ["O", "4c", 0.0938, 0.2954, 0.8605], ["O", "4c", 0.0919, 0.9415, 0.7615], ["O", "4c", 0.115, 0.1327, 0.3281], ["O", "4c", 0.1363, 0.0444, 0.5402], ["O", "4c", 0.1458, 0.4621, 0.2998], ["O", "4c", 0.1543, 0.7141, 0.6192], ["O", "4c", 0.1939, 0.2998, 0.0955], ["O", "4c", 0.1997, 0.6189, 0.1718], ["O", "4c", 0.2029, 0.9084, 0.4047], ["O", "4c", 0.2422, 0.4457, 0.9457]], "relaxed_in": "r²SCAN", "starting_structure": "a calculated one from the Materials Project", "slab": {"atoms": 160, "thickness_A": 21.0, "surface_cell": {"a": 10.01, "b": 12.73, "gamma": 111.1}}}, "ground_state": {"method": "r²SCAN", "program": "dft", "energy_above_hull_meV_per_atom": 0, "magnetic_order": "none"}, "notes_on_the_results": {"notes": ["As cut, the slab has an electric field inside, from a polar cut or from charge that passes between its sides, and it wasn't relaxed. Another termination of this face needn't have one. Such a field tilts a slab's levels, and makes its energy depend on its thickness. So its figures are unreliable, and none is given as a value."], "on_the_method": {"known_error": "None applies, since it gives no value."}}, "run_times": {"this_property": ["The learned potential PET-OMat, first guess at the structure, which DFT may not use (32 atoms): 32 s on 4 vCPUs (AMD EPYC).", "The learned potential PET-OMat, screening and relaxations of candidate slabs, 6 runs (at most 128 atoms): from 3.7 min (1 face) to 16 min (13 faces) on 16 vCPUs, summing to 49 min.", "r²SCAN single point, 16 runs: from 12 s (32 atoms, 36 k-points) to 10 min (192 atoms, 21 k-points, cell with vacuum) on 16 vCPUs (AMD EPYC), summing to 34 min.", "r²SCAN single point, 3 runs (32 atoms): from 21 s (24 k-points) to 29 s (30 k-points) on 4 vCPUs (AMD EPYC), summing to 76 s.", "r²SCAN relaxation in a fixed cell, 2 runs (4 k-points, cell with vacuum): 95 s (96 atoms, 10 steps) and 2.6 min (160 atoms, 9 steps) on 16 vCPUs (AMD EPYC).", "r²SCAN single point with band energies (160 atoms, 6 k-points, bands at 14 k-points, cell with vacuum): 3.2 min on 16 vCPUs (AMD EPYC).", "r²SCAN single point with band energies, 2 runs (32 atoms, bands at 1 k-point): 16 s (12 k-points) and 20 s (18 k-points) on 4 vCPUs (AMD EPYC).", "HSE06 single point with band energies (32 atoms, 12 k-points, bands at 2 k-points): 27 s on 16 vCPUs (AMD EPYC).", "HSE06 single point (96 atoms, 2 k-points, cell with vacuum): 89 s on 16 vCPUs (AMD EPYC).", "Together these used 25 vCPU-hours.", "These runs were for 7 cuts of its faces together."]}}